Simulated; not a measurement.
{"formula": "BiCo4O8", "space_group": "C2/m", "property": "effective masses", "method": {"name": "r²SCAN+U without spin–orbit coupling or phonons, as the bare bands' conductivity masses, averaged over each edge's carriers at 300 K", "program": "The DFT code and BoltzTraP2 26.3.1"}, "notes": ["A carrier's mass is the harmonic mean over directions.", "The distance to the next band is the least at one k-point, among the states within 0.1 eV of the edge.", "A density-of-states mass is that of one band with both spins which would hold as many carriers.", "Spin–orbit coupling on its heavy atoms can change the masses markedly.", "The moments are held in their order, which a real crystal may have lost at 300 K. Another order, even of nearly the same energy, can halve or double a heavy mass.", "These masses can depend strongly on the U, and with the same U two codes differed by a quarter in one of our tests. Real carriers in such a crystal may hop as small polarons, which are left out.", "Coordinates of k are in the reciprocal axes of the conventional cell.", "The remaining notes are on the crystal's structure and ground state.", "In our tests on oxides, the gap in r²SCAN with a U missed measured ones by 0.5 eV on average, and was about as often too wide as too narrow.", "r²SCAN+U can choose the wrong magnetic order, or give one to a crystal that really has none.", "With a U, an order of the d orbitals can distort a crystal far more than it really does."], "caution": "Some of these results are doubtful; see the notes after them.", "structure": {"cell": {"a": 9.718, "b": 5.641, "c": 6.44, "beta": 121.09}, "sites": [["Bi", "2a", 0, 0, 0], ["Co", "2c", 0, 0, 0.5], ["Co", "2d", 0, 0.5, 0.5], ["Co", "4f", 0.25, 0.25, 0.5], ["O", "4i", 0.2219, 0, 0.6711], ["O", "4i", 0.2695, 0, 0.3181], ["O", "8j", 0.0209, 0.2459, 0.3185]], "relaxed_in": "r²SCAN+U (U = 2.3 eV on Co)", "starting_structure": "a calculated one from the Alexandria database"}, "values": {"electron_mass_mₑ": 9.9, "electron_masses_by_direction_mₑ": {"at 6° from a": 5.8, "along b": 11, "at 6° from the normal to the ab plane": 26}, "electron_density_of_states_mass_mₑ": 5.9, "effective_density_of_conduction_states_at_300_K_per_cm3": 3.6e+20, "conduction_bottom_at": "Γ", "distance_to_the_next_conduction_band_of_its_spin_eV": 0.71, "distance_to_the_conduction_bottom_of_the_other_spin_eV": 0.08, "hole_mass_mₑ": 0.98, "hole_masses_by_direction_mₑ": {"at 19° from the normal to the ab plane": 0.57, "along b": 1.4, "at 19° from a": 1.8}, "hole_density_of_states_mass_mₑ": 0.93, "effective_density_of_valence_states_at_300_K_per_cm3": 2.2e+19, "valence_top_at": "zone-boundary point k = (1, 0, −0.5)", "distance_to_the_next_valence_band_of_its_spin_eV": 0.29, "distance_to_the_valence_top_of_the_other_spin_eV": 0.01}, "ground_state": {"method": "r²SCAN+U", "program": "dft", "energy_above_hull_meV_per_atom": 110, "magnetic_order": "ferromagnetic"}, "notes_on_the_results": {"notes": ["The gap of these bands, 0.85 eV, is well under HSE06's, 1.80, but HSE06 can overstate the gaps of such compounds, so either may be the nearer.", "The remaining notes are on the crystal's structure and ground state.", "The crystal's relaxation began in space group R-3m with 13 atoms in the primitive cell, and didn't keep that symmetry."], "on_the_method": {"known_error": "We have no test on magnets or on bands as narrow as its electrons', whose masses depend strongly on the functional and the U, and whose real carriers often hop as small polarons."}}, "run_times": {"this_property": ["r²SCAN+U single point with band energies, 5 runs (13 atoms, 288 k-points, spin-polarised): from 16 s (bands at 258 k-points) to 39 s (bands at 295 k-points) on 16 vCPUs (AMD EPYC), summing to 2.4 min.", "BoltzTraP2, band interpolation and Boltzmann transport (13 atoms, 6 bands, 614 irreducible k-points): 9 s on 4 vCPUs (AMD EPYC).", "Together these used 38 vCPU-minutes."]}}